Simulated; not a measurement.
{"material": "amorphous Ga₁O₁.₂₉N₀.₁₄ on monolayer MoTe₂", "family": "amorphous insulators on monolayer channels", "design": {"channel": "MoTe2", "host": "Ga", "guest": null, "share": 0.5, "nitrogen": 0.1}, "what": "one periodic stack of amorphous Ga₁O₁.₂₉N₀.₁₄ and monolayer MoTe₂, with two interfaces", "formula": "Ga70Mo12H8N10O94Te24", "method": "A stack is periodic, with one perfect trigonal prismatic sheet of 12 formula units between the two faces of a film of the insulator. The film was melted and quenched alone by the learned potential PET-MAD, with every mass set to 25 u, and four hydrogens on each face, which extra anions balance (two H₂O in an oxide). Restraints kept it within 21 Å, the anions apart, and each hydrogen on an anion near its face. That potential, with D3's dispersion, laid the sheet on the film and set the stack's height. Then r²SCAN+rVV10 relaxed its atoms for up to about eight steps at Γ, and r²SCAN at one other k-point lined up the sheet and the film's middle by the potentials at their atoms. The insulator's edges are medians over 6 cells of the glass alone, which PET-MAD quenched and r²SCAN relaxed. They are from PBE0 with 1/ε∞ of exact exchange, in one snapshot of PET-MAD's zero-point and 300 K vibrations. The sheet is cut from the 2H crystal, as r²SCAN+rVV10 relaxes that. Its edges are the free sheet's in HSE06, each moved as spin–orbit coupling moves r²SCAN's. The code is our DFT code, but for the crystal, the spin–orbit shifts and the glass's ε∞, which are VASP's.", "check_against_measurements": {"summary": "This method failed its check, against 20 barriers for holes by photoemission on MoS₂ and WS₂ of one or more layers. A change of insulator was 1.31 eV off (root mean square), where 0.5 was allowed and predicting no change gives 1.28. The values were 1.0 eV off, and the worst, one each of TiO₂ and ZnO, 2.5 eV. Three changes of channel on silica were 0.95 eV off, against 0.57. Six conduction edges by internal photoemission were from 0.4 eV too low to 1.4 eV too high. These figures are from before hydrogen was tethered to the anions in the melt. The channel's gap, which the barrier for electrons subtracts, is unchecked, as are the density, the permittivity and the bonds.", "properties": {}}, "caveats": ["The barriers rest on the dipoles of the film's faces, which the potential and the assumed amount of hydrogen set, and the standard errors leave that out. The potential feels no long-range field, and nothing keeps a film unpolarised. So a stack's barriers are for the film's middle, between faces whose own can differ by 2 eV. An insulator that is grown on a sheet may meet it quite differently, and its screening of the sheet's gap isn't included.", "A stack has a gap if r²SCAN gives it over 0.3 eV at its one k-point. The others are averaged in, and the mean is unsound if they are the majority.", "By our own rule, a cell is partly crystallised if its cations' strongest Bragg peak is over half a perfect crystal's. Glassy ones have 0.15 to 0.4 of it, and some lie between.", "The hybrid's gaps of these glasses can miss those of real films by about 2 eV either way. Silica's is 9.9 eV against a measured 8.9 (Afanas'ev and Stesmans, 2000).", "The quick quench leaves defects in some films, such as molecules of water, or silicon with under four anions."], "this_stack": {"electron_barrier_ev": 0.081, "hole_barrier_ev": 2.83, "r2scan_gap_at_one_k_point_ev": 1.343}, "mean_of_all_stacks": {"electron_barrier_ev": -0.488, "hole_barrier_ev": 3.404, "percent_with_a_gap": 93.75}, "partly_crystallised": false, "strongest_bragg_peak_of_the_cations": 0.263, "closest_pair_across_without_hydrogen": {"atoms": "Te–O", "angstrom": 3.15}, "hydrogens_on_no_anion": 0, "oxygens_with_two_or_more_hydrogens": 0, "quench_ps": 15.3, "structure_from_learned_potential": {"lattice_angstrom": [[12.271, 0.0, 0.0], [-6.135, 10.627, 0.0], [0.0, 0.0, 25.525]], "sites_fractional": [["Mo", 0.14, 0.6736, 0.0681], ["Te", 0.8068, 0.3396, 0.9949], ["Te", 0.8065, 0.3438, 0.1329], ["Mo", 0.3058, 0.0061, 0.0678], ["Te", 0.9762, 0.6773, 0.9963], ["Te", 0.9717, 0.6747, 0.1368], ["Mo", 0.142, 0.1754, 0.0678], ["Te", 0.8073, 0.8425, 0.9958], ["Te", 0.8073, 0.8413, 0.1366], ["Mo", 0.3065, 0.507, 0.068], ["Te", 0.9766, 0.1743, 0.9971], ["Te", 0.9742, 0.1748, 0.1379], ["Mo", 0.4722, 0.842, 0.0693], ["Te", 0.142, 0.5081, 0.9966], ["Te", 0.1394, 0.5058, 0.138], ["Mo", 0.4743, 0.3421, 0.0667], ["Te", 0.1421, 0.0097, 0.9966], ["Te", 0.1396, 0.0075, 0.1382], ["Mo", 0.6407, 0.6752, 0.066], ["Te", 0.3076, 0.3415, 0.9967], ["Te", 0.3086, 0.3413, 0.1381], ["Mo", 0.8074, 0.0086, 0.067], ["Te", 0.4709, 0.6762, 0.9985], ["Te", 0.4751, 0.6742, 0.138], ["Mo", 0.6391, 0.1726, 0.0658], ["Te", 0.3062, 0.8399, 0.998], ["Te", 0.3045, 0.84, 0.1395], ["Mo", 0.8067, 0.51, 0.0645], ["Te", 0.4714, 0.1725, 0.9966], ["Te", 0.474, 0.1744, 0.1362], ["Mo", 0.9743, 0.8428, 0.0666], ["Te", 0.638, 0.5071, 0.9948], ["Te", 0.6428, 0.5105, 0.1358], ["Mo", 0.975, 0.3409, 0.0662], ["Te", 0.6372, 0.0039, 0.9972], ["Te", 0.6422, 0.0101, 0.1383], ["N", 0.1404, 0.2243, 0.3852], ["O", 0.9651, 0.7264, 0.4035], ["O", 0.1201, 0.9029, 0.52], ["O", 0.8375, 0.4005, 0.5943], ["O", 0.1028, 0.1939, 0.6034], ["O", 0.5461, 0.5886, 0.2805], ["O", 0.1524, 0.5644, 0.4102], ["O", 0.1434, 0.1981, 0.879], ["O", 0.5104, 0.5682, 0.6767], ["O", 0.304, 0.4266, 0.305], ["Ga", 0.5863, 0.1905, 0.5204], ["O", 0.0053, 0.9793, 0.781], ["O", 0.0125, 0.57, 0.8752], ["Ga", 0.4438, 0.9893, 0.6043], ["Ga", 0.8988, 0.5933, 0.833], ["O", 0.3297, 0.8257, 0.7762], ["O", 0.2748, 0.1474, 0.7907], ["O", 0.4114, 0.7364, 0.6496], ["Ga", 0.8547, 0.5635, 0.5923], ["Ga", 0.7196, 0.0365, 0.5631], ["O", 0.6966, 0.5792, 0.7261], ["O", 0.5037, 0.0919, 0.7906], ["O", 0.747, 0.7919, 0.8068], ["O", 0.7307, 0.0386, 0.299], ["Ga", 0.0955, 0.3421, 0.6265], ["Ga", 0.2604, 0.2348, 0.7291], ["O", 0.8849, 0.0737, 0.691], ["O", 0.3659, 0.5582, 0.5688], ["Ga", 0.2555, 0.7265, 0.6385], ["O", 0.5729, 0.8632, 0.8453], ["Ga", 0.5743, 0.8561, 0.6578], ["O", 0.2773, 0.5506, 0.7127], ["Ga", 0.4412, 0.21, 0.805], ["Ga", 0.9889, 0.4356, 0.4267], ["Ga", 0.2028, 0.5201, 0.5431], ["O", 0.337, 0.6778, 0.3324], ["O", 0.2604, 0.4493, 0.484], ["O", 0.5109, 0.3636, 0.3438], ["O", 0.6995, 0.5071, 0.4184], ["Ga", 0.8895, 0.3986, 0.3188], ["O", 0.2541, 0.073, 0.426], ["Ga", 0.3201, 0.8539, 0.8481], ["Ga", 0.9803, 0.8441, 0.5658], ["O", 0.4889, 0.5726, 0.3921], ["O", 0.8057, 0.0838, 0.8924], ["O", 0.2631, 0.4781, 0.8264], ["O", 0.2929, 0.6882, 0.8702], ["Ga", 0.7503, 0.4426, 0.476], ["N", 0.6092, 0.9324, 0.7283], ["Ga", 0.6866, 0.6756, 0.6627], ["Ga", 0.0188, 0.1764, 0.5401], ["O", 0.5916, 0.9813, 0.6119], ["Ga", 0.1701, 0.5952, 0.3344], ["Ga", 0.4613, 0.96, 0.7424], ["O", 0.5632, 0.3222, 0.761], ["O", 0.0082, 0.71, 0.5824], ["O", 0.4434, 0.9632, 0.8917], ["Ga", 0.4385, 0.4082, 0.288], ["O", 0.2071, 0.6748, 0.5124], ["O", 0.4798, 0.3294, 0.2375], ["O", 0.3922, 0.3912, 0.753], ["Ga", 0.4462, 0.6246, 0.3279], ["N", 0.4646, 0.0217, 0.4933], ["O", 0.533, 0.1384, 0.2696], ["O", 0.9656, 0.9434, 0.4444], ["O", 0.1761, 0.8673, 0.8348], ["O", 0.7174, 0.2267, 0.8392], ["Ga", 0.5479, 0.1159, 0.8643], ["Ga", 0.6949, 0.9353, 0.3658], ["O", 0.444, 0.7659, 0.4491], ["Ga", 0.975, 0.1012, 0.7526], ["Ga", 0.6962, 0.292, 0.7741], ["O", 0.1524, 0.1738, 0.4989], ["O", 0.8823, 0.5322, 0.6707], ["O", 0.4093, 0.3631, 0.458], ["O", 0.8757, 0.0043, 0.3634], ["O", 0.8404, 0.2928, 0.2542], ["Ga", 0.1582, 0.9774, 0.7912], ["Ga", 0.1483, 0.3073, 0.8312], ["O", 0.0246, 0.3487, 0.8495], ["O", 0.6599, 0.9167, 0.5116], ["O", 0.7078, 0.8308, 0.4264], ["O", 0.1101, 0.6985, 0.3159], ["O", 0.9063, 0.1022, 0.4804], ["O", 0.6645, 0.2708, 0.454], ["Ga", 0.2716, 0.2555, 0.6162], ["O", 0.4805, 0.1077, 0.3786], ["Ga", 0.1204, 0.5292, 0.7133], ["O", 0.3029, 0.1564, 0.3076], ["Ga", 0.4435, 0.6858, 0.8588], ["Ga", 0.1315, 0.3156, 0.3191], ["O", 0.8254, 0.4556, 0.7842], ["O", 0.7377, 0.1834, 0.5371], ["O", 0.8995, 0.4779, 0.3823], ["Ga", 0.8138, 0.9242, 0.4824], ["Ga", 0.967, 0.1485, 0.4112], ["Ga", 0.2706, 0.7084, 0.4432], ["Ga", 0.1427, 0.7552, 0.7584], ["O", 0.6461, 0.0228, 0.4099], ["O", 0.145, 0.685, 0.6931], ["Ga", 0.8561, 0.3715, 0.6644], ["N", 0.2703, 0.8734, 0.6058], ["O", 0.822, 0.8806, 0.2589], ["Ga", 0.8854, 0.0368, 0.2872], ["Ga", 0.2648, 0.9993, 0.6704], ["N", 0.7043, 0.5835, 0.604], ["Ga", 0.6261, 0.8299, 0.7801], ["O", 0.8181, 0.8185, 0.7002], ["N", 0.4342, 0.0282, 0.6814], ["Ga", 0.4601, 0.1954, 0.3243], ["Ga", 0.8429, 0.5732, 0.7317], ["Ga", 0.6533, 0.1766, 0.3993], ["Ga", 0.1654, 0.7854, 0.5473], ["Ga", 0.8835, 0.8119, 0.7627], ["Ga", 0.756, 0.0988, 0.7203], ["Ga", 0.7159, 0.6513, 0.5349], ["O", 0.8477, 0.5274, 0.2949], ["Ga", 0.6854, 0.6671, 0.8585], ["O", 0.0627, 0.429, 0.3136], ["N", 0.9576, 0.7099, 0.7751], ["O", 0.1794, 0.5623, 0.6136], ["O", 0.8194, 0.5876, 0.5165], ["O", 0.599, 0.7904, 0.33], ["O", 0.5398, 0.6273, 0.8891], ["Ga", 0.3658, 0.5599, 0.6436], ["O", 0.908, 0.4394, 0.4866], ["Ga", 0.7017, 0.7428, 0.2941], ["Ga", 0.5745, 0.4057, 0.5912], ["O", 0.0992, 0.5788, 0.7804], ["O", 0.8552, 0.1339, 0.7826], ["Ga", 0.1407, 0.5371, 0.843], ["O", 0.127, 0.2476, 0.7606], ["Ga", 0.5514, 0.697, 0.4422], ["N", 0.2796, 0.1593, 0.6706], ["Ga", 0.8663, 0.9496, 0.6404], ["O", 0.4844, 0.671, 0.7882], ["O", 0.5236, 0.16, 0.5924], ["O", 0.6888, 0.8205, 0.6286], ["O", 0.833, 0.8212, 0.532], ["O", 0.8692, 0.0573, 0.5833], ["Ga", 0.1246, 0.0194, 0.4738], ["Ga", 0.5599, 0.1962, 0.6665], ["Ga", 0.3598, 0.5219, 0.7629], ["O", 0.4889, 0.2259, 0.8723], ["N", 0.0448, 0.3473, 0.5545], ["O", 0.0071, 0.3742, 0.6815], ["O", 0.2554, 0.8434, 0.4149], ["O", 0.0812, 0.9327, 0.3486], ["Ga", 0.5477, 0.9367, 0.4702], ["Ga", 0.8889, 0.3345, 0.5409], ["Ga", 0.8601, 0.2134, 0.8459], ["O", 0.5643, 0.3489, 0.6594], ["O", 0.5681, 0.6079, 0.4988], ["N", 0.7226, 0.2343, 0.7037], ["O", 0.4083, 0.3562, 0.572], ["Ga", 0.4073, 0.4686, 0.52], ["O", 0.9996, 0.932, 0.6231], ["O", 0.9361, 0.2776, 0.4022], ["O", 0.0324, 0.1789, 0.278], ["Ga", 0.3687, 0.016, 0.4338], ["O", 0.171, 0.9106, 0.7279], ["Ga", 0.2374, 0.3055, 0.4474], ["Ga", 0.9201, 0.8525, 0.3821], ["O", 0.6219, 0.3587, 0.5308], ["O", 0.7254, 0.2599, 0.3392], ["Ga", 0.6931, 0.157, 0.282], ["Ga", 0.8342, 0.5869, 0.3684], ["Ga", 0.19, 0.1037, 0.3597], ["O", 0.7868, 0.6089, 0.8746], ["Ga", 0.5299, 0.4463, 0.407], ["Ga", 0.1174, 0.8014, 0.3676], ["O", 0.2555, 0.3833, 0.6522], ["O", 0.7958, 0.7153, 0.3436], ["Ga", 0.5417, 0.4386, 0.7144], ["H", 0.5636, 0.3918, 0.2266], ["H", 0.5166, 0.1649, 0.236], ["H", 0.9291, 0.5998, 0.2855], ["H", 0.839, 0.3352, 0.2224], ["H", 0.6348, 0.9212, 0.8701], ["H", 0.2078, 0.1769, 0.8721], ["H", 0.8703, 0.063, 0.8997], ["H", 0.0254, 0.6094, 0.9093]]}, "structure_after_r2scan": {"lattice_angstrom": [[12.271, 0.0, 0.0], [-6.135, 10.627, 0.0], [0.0, 0.0, 25.525]], "sites_fractional": [["Mo", 0.1156, 0.6784, 0.0671], ["Te", 0.7809, 0.3462, 0.9943], ["Te", 0.778, 0.3484, 0.1336], ["Mo", 0.2748, 0.0075, 0.0665], ["Te", 0.9498, 0.6818, 0.9964], ["Te", 0.9457, 0.6805, 0.1355], ["Mo", 0.1185, 0.1803, 0.0672], ["Te", 0.7806, 0.8472, 0.994], ["Te", 0.779, 0.8456, 0.1359], ["Mo", 0.2786, 0.5104, 0.0671], ["Te", 0.9516, 0.1816, 0.9977], ["Te", 0.9476, 0.1789, 0.1365], ["Mo", 0.446, 0.8501, 0.0667], ["Te", 0.1149, 0.512, 0.9964], ["Te", 0.1133, 0.5114, 0.1383], ["Mo", 0.448, 0.3483, 0.0662], ["Te", 0.1144, 0.0146, 0.995], ["Te", 0.1118, 0.0113, 0.1382], ["Mo", 0.6149, 0.6802, 0.0644], ["Te", 0.2818, 0.3469, 0.9957], ["Te", 0.2832, 0.3467, 0.1384], ["Mo", 0.7794, 0.012, 0.0656], ["Te", 0.4442, 0.6812, 0.9972], ["Te", 0.4484, 0.681, 0.1359], ["Mo", 0.6142, 0.178, 0.065], ["Te", 0.278, 0.8443, 0.9957], ["Te", 0.2789, 0.8453, 0.1383], ["Mo", 0.7787, 0.5138, 0.0643], ["Te", 0.4437, 0.1768, 0.9965], ["Te", 0.4454, 0.1763, 0.1346], ["Mo", 0.9474, 0.8499, 0.0655], ["Te", 0.6123, 0.5119, 0.9939], ["Te", 0.6155, 0.5163, 0.1354], ["Mo", 0.948, 0.3481, 0.0664], ["Te", 0.6134, 0.0122, 0.9951], ["Te", 0.6157, 0.0152, 0.1371], ["N", 0.1485, 0.2245, 0.3858], ["O", 0.9727, 0.725, 0.4043], ["O", 0.1282, 0.9034, 0.5206], ["O", 0.8445, 0.3994, 0.5945], ["O", 0.1098, 0.1941, 0.6039], ["O", 0.5548, 0.5906, 0.2811], ["O", 0.1595, 0.5646, 0.4108], ["O", 0.1287, 0.1847, 0.8774], ["O", 0.5165, 0.5677, 0.6761], ["O", 0.3136, 0.4285, 0.3063], ["Ga", 0.5939, 0.1901, 0.5206], ["O", 0.008, 0.9772, 0.7804], ["O", 0.0179, 0.5728, 0.8744], ["Ga", 0.4496, 0.9877, 0.6048], ["Ga", 0.9009, 0.592, 0.8333], ["O", 0.3318, 0.8237, 0.7761], ["O", 0.2787, 0.1463, 0.7898], ["O", 0.4162, 0.7354, 0.6495], ["Ga", 0.8612, 0.5624, 0.5925], ["Ga", 0.7262, 0.0353, 0.5634], ["O", 0.7004, 0.5773, 0.7259], ["O", 0.5063, 0.0896, 0.7898], ["O", 0.7492, 0.7899, 0.8063], ["O", 0.7415, 0.0402, 0.2983], ["Ga", 0.1019, 0.3432, 0.6269], ["Ga", 0.2638, 0.235, 0.7293], ["O", 0.8867, 0.0706, 0.6908], ["O", 0.3718, 0.5575, 0.5694], ["Ga", 0.2596, 0.7246, 0.6388], ["O", 0.5787, 0.8666, 0.8452], ["Ga", 0.5795, 0.8543, 0.6578], ["O", 0.2824, 0.5504, 0.7135], ["Ga", 0.4444, 0.208, 0.8048], ["Ga", 0.9959, 0.4355, 0.4271], ["Ga", 0.2091, 0.5197, 0.5431], ["O", 0.3445, 0.6788, 0.3332], ["O", 0.2665, 0.448, 0.4845], ["O", 0.5167, 0.3633, 0.3445], ["O", 0.7066, 0.5063, 0.4187], ["Ga", 0.8975, 0.3987, 0.3185], ["O", 0.2625, 0.0738, 0.4265], ["Ga", 0.3193, 0.8505, 0.8482], ["Ga", 0.9874, 0.8437, 0.5659], ["O", 0.4972, 0.5733, 0.3925], ["O", 0.7974, 0.0712, 0.8899], ["O", 0.2605, 0.4714, 0.8267], ["O", 0.2945, 0.6863, 0.8693], ["Ga", 0.757, 0.4417, 0.4761], ["N", 0.6112, 0.9298, 0.728], ["Ga", 0.6928, 0.6741, 0.6627], ["Ga", 0.0261, 0.1758, 0.5405], ["O", 0.5975, 0.9793, 0.6117], ["Ga", 0.1774, 0.595, 0.3351], ["Ga", 0.4636, 0.9568, 0.7423], ["O", 0.5665, 0.3209, 0.7609], ["O", 0.0147, 0.7093, 0.5826], ["O", 0.4428, 0.9596, 0.8914], ["Ga", 0.4491, 0.4122, 0.2881], ["O", 0.2148, 0.675, 0.5125], ["O", 0.4902, 0.3294, 0.2398], ["O", 0.3957, 0.3917, 0.7529], ["Ga", 0.4537, 0.6254, 0.3285], ["N", 0.4728, 0.0225, 0.4927], ["O", 0.544, 0.1405, 0.2692], ["O", 0.9735, 0.9419, 0.4454], ["O", 0.1772, 0.8651, 0.8333], ["O", 0.7187, 0.2229, 0.839], ["Ga", 0.5494, 0.1114, 0.8639], ["Ga", 0.7042, 0.9378, 0.3651], ["O", 0.4517, 0.7656, 0.4495], ["Ga", 0.9767, 0.0987, 0.7525], ["Ga", 0.6995, 0.2904, 0.7743], ["O", 0.1603, 0.1735, 0.4996], ["O", 0.887, 0.5307, 0.671], ["O", 0.4169, 0.3635, 0.4586], ["O", 0.8843, 0.006, 0.3641], ["O", 0.8489, 0.2964, 0.2525], ["Ga", 0.1609, 0.9772, 0.7908], ["Ga", 0.1448, 0.3019, 0.8314], ["O", 0.0224, 0.3444, 0.8493], ["O", 0.6675, 0.917, 0.5115], ["O", 0.7168, 0.8308, 0.4265], ["O", 0.116, 0.6969, 0.3173], ["O", 0.9147, 0.1019, 0.4806], ["O", 0.6741, 0.2701, 0.4542], ["Ga", 0.2785, 0.2566, 0.6163], ["O", 0.4893, 0.1109, 0.378], ["Ga", 0.1251, 0.5286, 0.7142], ["O", 0.3088, 0.1526, 0.3078], ["Ga", 0.4498, 0.6928, 0.862], ["Ga", 0.1413, 0.3167, 0.3197], ["O", 0.8274, 0.4539, 0.7845], ["O", 0.7445, 0.1827, 0.538], ["O", 0.9064, 0.4767, 0.3824], ["Ga", 0.8215, 0.9241, 0.4826], ["Ga", 0.975, 0.1492, 0.4112], ["Ga", 0.2787, 0.7087, 0.4433], ["Ga", 0.1443, 0.7538, 0.7585], ["O", 0.6531, 0.0226, 0.4095], ["O", 0.1496, 0.6838, 0.6933], ["Ga", 0.8609, 0.3702, 0.6648], ["N", 0.2765, 0.8716, 0.6055], ["O", 0.8321, 0.8802, 0.2606], ["Ga", 0.8958, 0.0373, 0.2874], ["Ga", 0.2699, 0.9994, 0.6706], ["N", 0.7114, 0.583, 0.604], ["Ga", 0.6275, 0.8281, 0.7805], ["O", 0.8255, 0.8162, 0.6994], ["N", 0.439, 0.027, 0.6811], ["Ga", 0.4684, 0.1971, 0.3225], ["Ga", 0.8461, 0.571, 0.7318], ["Ga", 0.6615, 0.1773, 0.3987], ["Ga", 0.1717, 0.7846, 0.5471], ["Ga", 0.8861, 0.8095, 0.7633], ["Ga", 0.7578, 0.0964, 0.7203], ["Ga", 0.7233, 0.6513, 0.535], ["O", 0.8501, 0.5241, 0.2954], ["Ga", 0.6866, 0.6666, 0.859], ["O", 0.0705, 0.4284, 0.3145], ["N", 0.9603, 0.7075, 0.7748], ["O", 0.1833, 0.5608, 0.6133], ["O", 0.8258, 0.5867, 0.5167], ["O", 0.6067, 0.7914, 0.3307], ["O", 0.5454, 0.6332, 0.8915], ["Ga", 0.3724, 0.5599, 0.6443], ["O", 0.9152, 0.4399, 0.4871], ["Ga", 0.7095, 0.743, 0.2949], ["Ga", 0.5815, 0.406, 0.5912], ["O", 0.1021, 0.5767, 0.7808], ["O", 0.8569, 0.1308, 0.7824], ["Ga", 0.1427, 0.5346, 0.8435], ["O", 0.1285, 0.2452, 0.7602], ["Ga", 0.5601, 0.698, 0.4423], ["N", 0.2884, 0.1614, 0.6709], ["Ga", 0.872, 0.948, 0.6405], ["O", 0.4865, 0.6693, 0.7908], ["O", 0.5294, 0.1586, 0.5925], ["O", 0.6942, 0.8191, 0.6285], ["O", 0.8397, 0.8215, 0.5328], ["O", 0.8758, 0.0565, 0.5836], ["Ga", 0.1329, 0.0198, 0.4741], ["Ga", 0.5646, 0.1955, 0.6666], ["Ga", 0.3615, 0.5209, 0.7652], ["O", 0.4918, 0.2223, 0.8719], ["N", 0.052, 0.3465, 0.5545], ["O", 0.0122, 0.3736, 0.6818], ["O", 0.2641, 0.8442, 0.4152], ["O", 0.088, 0.9322, 0.3497], ["Ga", 0.5557, 0.9369, 0.4699], ["Ga", 0.8961, 0.3339, 0.5409], ["Ga", 0.8596, 0.2075, 0.8465], ["O", 0.5699, 0.3487, 0.6593], ["O", 0.5751, 0.6083, 0.4992], ["N", 0.7263, 0.2331, 0.7038], ["O", 0.4151, 0.3566, 0.5721], ["Ga", 0.4144, 0.4694, 0.5204], ["O", 0.0065, 0.9321, 0.6232], ["O", 0.9427, 0.2772, 0.4033], ["O", 0.0423, 0.1798, 0.2791], ["Ga", 0.378, 0.0176, 0.4329], ["O", 0.1754, 0.9106, 0.7277], ["Ga", 0.2452, 0.3048, 0.4479], ["Ga", 0.927, 0.8506, 0.3832], ["O", 0.6287, 0.3578, 0.5312], ["O", 0.7353, 0.2587, 0.3385], ["Ga", 0.7037, 0.1584, 0.2804], ["Ga", 0.8418, 0.5862, 0.3688], ["Ga", 0.1975, 0.1036, 0.3601], ["O", 0.7867, 0.6067, 0.8734], ["Ga", 0.5371, 0.4461, 0.4072], ["Ga", 0.1249, 0.8017, 0.3683], ["O", 0.2619, 0.3837, 0.6524], ["O", 0.8026, 0.7143, 0.3446], ["Ga", 0.5452, 0.4374, 0.7146], ["H", 0.5767, 0.3879, 0.2305], ["H", 0.5162, 0.1494, 0.2346], ["H", 0.926, 0.5967, 0.2819], ["H", 0.8394, 0.3389, 0.2222], ["H", 0.6441, 0.9265, 0.8691], ["H", 0.1969, 0.1672, 0.8754], ["H", 0.8605, 0.0498, 0.8998], ["H", 0.0181, 0.5924, 0.9111]]}, "definitions": "The barrier for holes is the channel's valence edge less the insulator's, and that for electrons is the insulator's conduction edge less the channel's. By our own rule, the glass's valence edge passes over one filled level for every 20 anions, which in oxides usually puts it 0.2 to 0.7 eV under the highest, and with nitrogen can put it further. Its conduction edge passes over up to as many empty levels that are spread over fewer than ten atoms.", "run_times": ["r²SCAN and HSE06 on the channel in our DFT code, 2 runs (3 to 12 atoms): 17 to 235 s each on 16 vCPUs (AMD EPYC, Intel Xeon).", "melt, quench and vibrations of the glass with PET-MAD, 6 runs (124 atoms): 2,705 to 3,780 s each on 4 vCPUs (AMD EPYC).", "r²SCAN relaxation of the glass in our DFT code, 6 runs (124 atoms): 162 to 2,187 s each on 16 vCPUs (AMD EPYC, Intel Xeon).", "levels of the glass in our DFT code, once with HSE06 and twice with dielectric-dependent PBE0, 6 runs (124 atoms): 413 to 1,172 s each on 16 vCPUs (AMD EPYC, Intel Xeon).", "melt and quench of the film with PET-MAD, 16 runs (182 atoms): 3,112 to 6,368 s each on 4 vCPUs (AMD EPYC).", "relaxation of the sheet on the film with PET-MAD and D3, 16 runs (218 atoms): 325 to 1,156 s each on 4 vCPUs (AMD EPYC, Intel Xeon).", "r²SCAN+rVV10 relaxation of the stack in our DFT code, 16 runs (218 atoms): 138 to 274 s each on 16 vCPUs (AMD EPYC, Intel Xeon)."]}